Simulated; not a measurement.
{"formula": "CsKPbBr4", "space_group": "I4mm", "property": "effective masses", "method": {"name": "r²SCAN+rVV10 without spin–orbit coupling or phonons, as the bare bands' conductivity masses, averaged over each edge's carriers at 300 K", "program": "The DFT code and BoltzTraP2 26.3.1", "known_error": "Without spin–orbit coupling, masses in compounds of Tl, Pb, Bi, Po or At can be far off, and in our tests on two lead chalcogenides were about four times the measured ones or more."}, "notes": ["A carrier's mass is the harmonic mean over directions.", "The distance to the next band is the least at one k-point, among the states within 0.1 eV of the edge.", "Spin–orbit coupling on its heavy atoms can change the masses markedly.", "Values are capped at 50 mₑ. A heavier mass is only rough, and the interpolation's noise can make it far too light.", "Coordinates of k are in the reciprocal axes of the conventional cell.", "The remaining notes are on the crystal's structure and ground state.", "Without spin–orbit coupling, the gap in r²SCAN+rVV10 of a halide of Tl or Pb is typically about 10% too narrow.", "With spin–orbit coupling a gap in r²SCAN+rVV10 is usually too narrow, so it needn't be nearer the real one than the gap without."], "structure": {"cell": {"a": 5.82, "c": 17.342}, "sites": [["Cs", "2a", 0, 0, 0], ["K", "2a", 0, 0, 0.2733], ["Pb", "2a", 0, 0, 0.6347], ["Br", "2a", 0, 0, 0.4593], ["Br", "2a", 0, 0, 0.803], ["Br", "4b", 0, 0.5, 0.1462]], "relaxed_in": "r²SCAN+rVV10", "starting_structure": "a calculated one from the Alexandria database"}, "values": {"electron_mass_mₑ": 0.36, "electron_masses_by_direction_mₑ": {"in the ab plane": 0.25, "along c": 6.3}, "electron_density_of_states_mass_mₑ": 0.93, "effective_density_of_conduction_states_at_300_K_per_cm3": 2.3e+19, "conduction_bottom_at": "zone-boundary point k = (0.5, 0.5, 0)", "distance_to_the_next_conduction_band_eV": 0.0, "hole_mass_mₑ": 0.37, "hole_masses_by_direction_mₑ": {"in the ab plane": 0.25, "along c": "over 50"}, "hole_density_of_states_mass_mₑ": 1.1, "effective_density_of_valence_states_at_300_K_per_cm3": 2.8e+19, "valence_top_at": "zone-boundary point k = (0.5, 0.5, 0)", "distance_to_the_next_valence_band_eV": 1.06}, "ground_state": {"method": "r²SCAN+rVV10", "program": "dft", "energy_above_hull_meV_per_atom": 86, "magnetic_order": "none"}, "notes_on_the_results": {"notes": ["Holes, whose edge lies at the zone-boundary point k = (0.5, 0.5, 0): 0.25 mₑ in the ab plane and 1800 along c, with a harmonic mean of 0.37. Their density-of-states mass, with all bands and valleys, is 1.09 mₑ. At the edge's own wavevector, the next band lies 1.15 eV lower. Among the states within 0.1 eV of the edge, that vertical distance falls to about 1.06 eV."]}, "run_times": {"this_property": ["r²SCAN+rVV10 single point with band energies, 2 runs (7 atoms, 32 k-points): 22 s (bands at 27 k-points) and 27 s (bands at 70 k-points) on 4 vCPUs (Intel Xeon).", "r²SCAN+rVV10 single point with band energies, 4 runs (7 atoms, 32 k-points): from 16 s to 27 s (both of those: bands at 320 k-points) on 16 vCPUs (Intel Xeon), summing to 78 s.", "BoltzTraP2, band interpolation and Boltzmann transport (7 atoms, 3 bands, 503 irreducible k-points): 8 s on 4 vCPUs (AMD EPYC).", "Together these used 25 vCPU-minutes."]}}